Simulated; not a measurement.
{"material": "amorphous SiO₂/largely crystalline HfO₂ with an oxide layer of 75% Y and 25% Lu", "family": "dipole layers between amorphous silica and largely crystalline hafnia", "design": {"dopant": "Y", "codopant": "Lu", "share": 25}, "added_cations_1e14_per_cm2": {"Lu": 1.81, "Y": 5.44}, "method": "Learned potentials made this structure. NEP89 quenched the two films, and PET-MAD relaxed them, and then, with every mass set to 25 u, melted the middle of the stack at 5000 K, held it at 3200 K for 4.5 ps, cooled it to 1400 K in 9 ps and then to 100 K, and relaxed it. r²SCAN at 500 eV (PAW, Γ point, dipole correction) then relaxed it for up to 12 steps, towards 0.12 eV/Å. Atoms tagged 0 stayed where the potentials put them, and those tagged 2 moved as one body. The undoped stacks' and crystalline oxides' values were calculated beforehand in the DFT code, with the same PAW files. A threshold shift is the vacuum step of a blank, which is the same stack with a layer of HfO₂, less this stack's.", "check_against_measurements": "This method missed its check: for six elements, differences between mean shifts were 0.32 V off, where 0.25 was allowed and predicting no change gives 0.44. That supports a large change's direction, and not its size. The other quantities are unchecked. No measured shift was compared for Lu. Measured with Y alone, in other stacks: −0.14 V for 0.1 nm of its oxide, and −0.22 V for 0.7 nm (Zheng et al., IEEE Transactions on Electron Devices, 2022).", "limits": "There is no silicon channel, gate metal or fixed charge, and the layer was put at the interface by hand. The potentials have no explicit long-range electrostatics. PET-MAD's energies favour large dipoles more than r²SCAN's do, so it probably exaggerates differences between layers. The slab's free faces can set its gap. The melt's height is fixed by an assumed volume for each oxide, which the added thickness mostly repeats.", "note": "This is one small glass. Its step scatters from glass to glass by 0.6 to 1.2 V, depending on the layer, so only the mean of many is a prediction. A state's shares are as the DFT code divides it among the atoms, and another division would give other shares.", "zero_of_the_shifts": "The blank only adds HfO₂ to HfO₂, which should shift nothing, yet its vacuum step lies 0.26 ± 0.05 V from that of the stack with no layer, for an unknown cause. So the zero of these shifts is unsure by about that much, and those from the blank were mostly more negative than the measured ones.", "threshold_shift_of_all_cells_V": {"mean": -0.288, "standard_error": 0.077, "cells": 128, "mean_from_the_stack_with_no_layer": -0.024}, "r2SCAN": {"vacuum_step_hafnia_less_silica_eV": -0.401, "slab_gap_eV": 4.38, "highest_filled_state_shares": {"O": 0.95, "Si": 0.0, "Hf": 0.04, "Lu": 0.0, "Y": 0.01}, "lowest_empty_state_shares": {"O": 0.62, "Si": 0.37, "Hf": 0.01, "Lu": 0.0, "Y": 0.0}, "threshold_shift_V": -0.565, "largest_force_left_eV_per_angstrom": 0.072, "dopants": {"Lu": {"effective_coordination_number": 5.38, "oxygen_bond_angstrom": 2.193, "share_of_its_oxygens_on_Si": 0.67, "share_of_its_oxygens_on_Hf": 0.5}, "Y": {"effective_coordination_number": 5.35, "oxygen_bond_angstrom": 2.268, "share_of_its_oxygens_on_Si": 0.21, "share_of_its_oxygens_on_Hf": 0.86}}, "Si_O_Si_bridges": 42, "oxygens_on_one_Si": 12, "O_O_bonds": 0}, "HSE06_on_that_structure": {"vacuum_step_hafnia_less_silica_eV": -0.496, "slab_gap_eV": 5.333}, "structure_from_the_learned_potentials": {"cell_angstrom": [10.5, 10.5, 29.0], "elements": "O Si Si Si O O O Si O O O O O O O Si O O Si Si O O Si O O Si O O Si O Si O Si O Si O O O Si O O O O O Si Si O O O Si O O O O Si O O Si O O O O O Si O Si O Si Si Si O O O O Hf O O O Hf Hf O Hf O Hf Hf O O Hf O O O O Hf O O O O Hf Hf O O O Hf O O Hf O O O O Hf O Hf Hf O O Hf Hf Hf O O O O O O O O O Hf O O Hf Hf Hf Hf O O O O Hf O O O O Lu Y Y Lu O O Y O O Y O Y O O O O O Y O O", "tags": "00010101100101010011101101110001011110000001000010010101011110101100010112121211111222221212111212222222112122211212121121221211112122121122211111111111111111111111", "positions_angstrom": [[7.743, 0.365, 5.494], [9.655, 6.299, 8.113], [7.18, 1.645, 6.369], [0.134, 6.237, 13.842], [1.966, 5.513, 5.696], [2.666, 3.968, 9.605], [10.245, 7.582, 7.328], [1.982, 9.037, 10.212], [1.03, 10.313, 10.805], [6.762, 8.245, 5.3], [7.498, 1.3, 7.947], [1.064, 7.736, 10.463], [8.402, 5.485, 7.462], [4.007, 4.925, 14.489], [0.429, 5.288, 8.034], [8.076, 1.294, 10.903], [3.124, 0.401, 6.72], [3.268, 7.054, 7.458], [10.03, 3.317, 14.878], [5.837, 3.224, 11.607], [5.917, 7.606, 11.697], [9.973, 4.476, 5.743], [5.147, 6.299, 11.171], [3.849, 6.418, 12.249], [5.882, 6.712, 7.287], [2.238, 2.185, 15.797], [9.984, 4.854, 14.392], [7.355, 10.449, 10.09], [1.796, 0.036, 7.59], [5.55, 1.588, 6.17], [4.544, 6.226, 8.045], [0.892, 3.093, 15.733], [3.195, 3.532, 8.137], [9.352, 6.593, 9.67], [2.85, 3.255, 11.029], [6.577, 0.953, 15.519], [1.602, 2.148, 11.06], [1.057, 1.199, 8.485], [6.973, 10.341, 8.496], [4.412, 6.795, 5.16], [4.245, 4.676, 7.663], [9.366, 8.758, 5.308], [4.045, 2.17, 8.246], [5.827, 4.842, 11.315], [7.913, 9.271, 5.889], [8.308, 4.665, 6.065], [7.144, 5.593, 5.261], [2.264, 9.379, 8.636], [4.35, 2.656, 11.122], [2.872, 6.86, 5.881], [5.365, 10.351, 8.138], [4.667, 6.452, 9.635], [7.734, 9.245, 7.537], [1.776, 6.193, 13.811], [6.051, 6.814, 5.675], [9.573, 1.571, 10.281], [7.751, 3.126, 6.039], [10.046, 7.341, 10.963], [8.148, 0.725, 12.407], [8.751, 2.803, 15.784], [2.814, 1.957, 14.295], [1.903, 3.441, 7.125], [8.654, 10.244, 16.492], [0.908, 4.65, 6.602], [7.824, 9.306, 14.221], [3.06, 5.368, 13.29], [0.64, 10.018, 6.619], [0.274, 8.526, 6.128], [4.538, 0.976, 7.288], [0.637, 1.215, 10.056], [1.712, 7.989, 5.49], [9.16, 8.58, 11.367], [3.237, 3.088, 16.716], [2.201, 5.744, 22.019], [9.99, 2.225, 19.699], [10.174, 2.249, 21.812], [10.294, 7.444, 14.878], [2.202, 9.245, 22.022], [5.203, 2.404, 19.65], [2.018, 0.42, 18.469], [3.912, 4.206, 19.424], [7.67, 4.207, 17.233], [2.42, 9.574, 13.564], [3.667, 9.243, 23.419], [6.332, 0.5, 22.317], [7.447, 2.251, 22.02], [4.919, 5.749, 21.835], [6.332, 7.498, 22.317], [4.158, 6.95, 18.584], [4.962, 0.497, 23.792], [5.472, 9.91, 13.242], [7.778, 4.0, 23.836], [10.027, 9.21, 19.63], [2.559, 7.557, 16.504], [6.301, 3.978, 20.285], [7.444, 9.25, 22.022], [2.126, 0.641, 16.412], [3.667, 2.243, 23.419], [8.924, 2.248, 23.4], [10.216, 7.499, 23.766], [7.776, 0.501, 23.835], [10.173, 5.748, 21.812], [3.666, 5.743, 23.417], [4.919, 9.249, 21.836], [6.377, 5.514, 18.051], [4.053, 8.64, 12.87], [2.519, 7.493, 23.835], [8.911, 7.84, 18.835], [2.519, 3.994, 23.835], [4.963, 7.495, 23.792], [1.087, 0.494, 22.3], [8.854, 3.664, 18.993], [2.22, 3.752, 18.542], [1.087, 3.993, 22.297], [5.93, 9.748, 17.469], [2.519, 0.493, 23.84], [7.307, 0.628, 17.679], [8.924, 5.747, 23.399], [6.081, 9.364, 15.248], [0.871, 3.856, 20.166], [10.218, 3.995, 23.768], [6.24, 7.441, 20.263], [10.215, 0.498, 23.767], [4.963, 3.997, 23.793], [1.447, 5.584, 18.263], [4.92, 2.25, 21.836], [6.092, 0.6, 20.013], [8.855, 0.519, 19.163], [2.239, 7.526, 18.398], [0.831, 7.589, 20.093], [2.202, 2.242, 22.021], [8.661, 0.703, 14.588], [1.087, 7.494, 22.297], [8.923, 9.248, 23.4], [5.35, 5.723, 19.694], [7.446, 5.749, 22.02], [9.05, 5.64, 17.215], [0.73, 9.194, 17.918], [7.777, 7.498, 23.834], [6.332, 3.999, 22.318], [10.172, 9.248, 21.812], [3.089, 9.335, 19.056], [0.821, 0.43, 20.158], [10.167, 6.379, 12.286], [7.358, 9.157, 12.143], [5.143, 2.864, 15.008], [5.168, 9.125, 19.489], [1.313, 0.883, 13.12], [3.396, 1.706, 19.096], [10.48, 10.402, 14.432], [4.979, 6.292, 16.198], [3.355, 9.002, 10.996], [6.443, 2.458, 17.949], [9.935, 5.715, 19.346], [4.569, 8.031, 14.761], [1.416, 9.019, 15.432], [7.055, 2.536, 10.728], [10.032, 2.25, 13.655], [6.738, 7.6, 16.045], [6.032, 2.89, 13.13], [6.303, 4.455, 15.779], [8.77, 7.736, 16.575], [2.548, 4.18, 12.303], [0.861, 2.183, 18.24]]}, "structure_after_r2SCAN": {"cell_angstrom": [10.5, 10.5, 29.0], "elements": "O Si Si Si O O O Si O O O O O O O Si O O Si Si O O Si O O Si O O Si O Si O Si O Si O O O Si O O O O O Si Si O O O Si O O O O Si O O Si O O O O O Si O Si O Si Si Si O O O O Hf O O O Hf Hf O Hf O Hf Hf O O Hf O O O O Hf O O O O Hf Hf O O O Hf O O Hf O O O O Hf O Hf Hf O O Hf Hf Hf O O O O O O O O O Hf O O Hf Hf Hf Hf O O O O Hf O O O O Lu Y Y Lu O O Y O O Y O Y O O O O O Y O O", "tags": "00010101100101010011101101110001011110000001000010010101011110101100010112121211111222221212111212222222112122211212121121221211112122121122211111111111111111111111", "positions_angstrom": [[7.743, 0.365, 5.494], [9.655, 6.299, 8.113], [7.18, 1.645, 6.369], [0.159, 6.01, 13.725], [1.966, 5.513, 5.696], [2.67, 3.93, 9.612], [10.245, 7.582, 7.328], [1.998, 8.952, 10.182], [1.026, 10.216, 10.764], [6.762, 8.245, 5.3], [7.498, 1.3, 7.947], [1.087, 7.639, 10.387], [8.402, 5.485, 7.462], [4.044, 4.733, 14.418], [0.429, 5.288, 8.034], [8.079, 1.212, 10.898], [3.124, 0.401, 6.72], [3.268, 7.054, 7.458], [10.124, 3.052, 14.69], [5.821, 3.074, 11.525], [5.97, 7.428, 11.668], [9.973, 4.476, 5.743], [5.159, 6.156, 11.136], [3.864, 6.265, 12.198], [5.882, 6.712, 7.287], [2.315, 1.884, 15.597], [10.05, 4.588, 14.205], [7.377, 10.37, 10.068], [1.796, 0.036, 7.59], [5.55, 1.588, 6.17], [4.544, 6.226, 8.045], [0.985, 2.821, 15.546], [3.195, 3.532, 8.137], [9.322, 6.568, 9.653], [2.856, 3.135, 10.998], [6.649, 0.698, 15.414], [1.613, 2.046, 11.018], [1.057, 1.199, 8.485], [6.973, 10.341, 8.496], [4.412, 6.795, 5.16], [4.245, 4.676, 7.663], [9.366, 8.758, 5.308], [4.045, 2.17, 8.246], [5.8, 4.686, 11.216], [7.913, 9.271, 5.889], [8.308, 4.665, 6.065], [7.144, 5.593, 5.261], [2.264, 9.379, 8.636], [4.34, 2.498, 11.044], [2.872, 6.86, 5.881], [5.365, 10.351, 8.138], [4.664, 6.422, 9.624], [7.734, 9.245, 7.537], [1.795, 6.043, 13.728], [6.051, 6.814, 5.675], [9.572, 1.479, 10.272], [7.751, 3.126, 6.039], [10.081, 7.266, 10.933], [8.115, 0.617, 12.38], [8.852, 2.526, 15.6], [2.896, 1.686, 14.102], [1.903, 3.441, 7.125], [8.666, 9.92, 16.389], [0.908, 4.65, 6.602], [7.874, 9.086, 14.078], [3.09, 5.21, 13.25], [0.64, 10.018, 6.619], [0.274, 8.526, 6.128], [4.538, 0.976, 7.288], [0.632, 1.143, 10.046], [1.712, 7.989, 5.49], [9.24, 8.523, 11.365], [3.331, 2.761, 16.521], [2.339, 5.374, 21.789], [10.106, 1.862, 19.485], [10.312, 1.879, 21.582], [10.272, 7.18, 14.771], [2.34, 8.875, 21.792], [5.285, 2.069, 19.444], [2.12, 0.07, 18.246], [4.024, 3.848, 19.194], [7.774, 3.884, 17.051], [2.424, 9.308, 13.472], [3.806, 8.873, 23.189], [6.47, 0.13, 22.087], [7.586, 1.881, 21.79], [5.058, 5.379, 21.605], [6.47, 7.128, 22.088], [4.252, 6.593, 18.359], [5.101, 0.127, 23.562], [5.493, 9.753, 13.158], [7.916, 3.63, 23.606], [10.141, 8.857, 19.438], [2.609, 7.225, 16.288], [6.41, 3.628, 20.058], [7.583, 8.88, 21.792], [2.214, 0.339, 16.198], [3.806, 1.873, 23.189], [9.063, 1.878, 23.17], [10.355, 7.129, 23.537], [7.914, 0.131, 23.605], [10.311, 5.378, 21.582], [3.805, 5.373, 23.187], [5.058, 8.879, 21.606], [6.505, 5.221, 17.848], [4.092, 8.469, 12.809], [2.658, 7.123, 23.606], [9.005, 7.478, 18.705], [2.658, 3.624, 23.605], [5.101, 7.125, 23.562], [1.226, 0.124, 22.07], [8.964, 3.296, 18.79], [2.317, 3.398, 18.33], [1.226, 3.623, 22.067], [5.975, 9.428, 17.296], [2.657, 0.123, 23.61], [7.352, 0.303, 17.611], [9.063, 5.377, 23.17], [6.156, 9.108, 15.143], [0.99, 3.491, 19.947], [10.356, 3.625, 23.538], [6.34, 7.085, 20.039], [10.353, 0.128, 23.538], [5.101, 3.627, 23.564], [1.561, 5.221, 18.051], [5.059, 1.88, 21.606], [6.229, 0.247, 19.732], [8.971, 0.16, 19.016], [2.334, 7.17, 18.168], [0.953, 7.226, 19.87], [2.34, 1.872, 21.792], [8.711, 0.467, 14.502], [1.225, 7.124, 22.068], [9.062, 8.878, 23.17], [5.457, 5.37, 19.474], [7.585, 5.379, 21.79], [9.156, 5.309, 17.037], [0.799, 8.853, 17.692], [7.916, 7.128, 23.604], [6.47, 3.629, 22.088], [10.311, 8.878, 21.582], [3.173, 8.975, 18.819], [0.951, 0.072, 19.937], [10.199, 6.223, 12.18], [7.361, 9.026, 12.045], [5.225, 2.555, 14.919], [5.234, 8.756, 19.288], [1.344, 0.604, 13.004], [3.491, 1.35, 18.873], [10.511, 10.153, 14.339], [5.081, 6.011, 16.044], [3.381, 8.894, 10.937], [6.512, 2.152, 17.756], [10.069, 5.35, 19.15], [4.626, 7.816, 14.654], [1.405, 8.711, 15.301], [7.054, 2.429, 10.64], [10.12, 1.993, 13.472], [6.816, 7.316, 15.86], [6.048, 2.714, 13.027], [6.398, 4.154, 15.605], [8.81, 7.417, 16.471], [2.56, 4.029, 12.28], [0.953, 1.828, 18.012]]}, "run_times": ["melt and quench of 2 cells with the learned potential PET-MAD, 64 runs (164 atoms): 2,551 to 5,134 s each on 4 vCPUs (AMD EPYC, Intel Xeon).", "r²SCAN relaxation, 128 runs (164 atoms): 140 to 786 s each on 16 vCPUs (AMD EPYC, Intel Xeon).", "HSE06 single point, 4 runs (164 atoms): 558 to 772 s each on 16 vCPUs (AMD EPYC)."]}